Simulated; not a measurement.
{"formula": "NpNb2O8", "space_group": "C2/m", "property": "refractive index and optical absorption", "method": {"name": "r²SCAN by independent particles, moved to HSE06's gap, without excitons, local fields, phonons or spin–orbit coupling", "program": "dft", "known_error": "We have no test on magnets, and in our tests on 54 other crystals with direct gaps over 1.2 eV, it missed the refractive index measured below the gap by 3% on average."}, "notes": ["Spin–orbit coupling, which is left out, splits a partly filled f shell, and may change the gap and this spectrum markedly.", "The onsets share the error of HSE06's gap. We have no test on such magnets, and in our tests on four magnetic dioxides of actinides HSE06 missed the measured gap by 0.3 eV on average.", "The remaining notes are on the crystal's structure and ground state.", "A partly filled 5f shell has several states in r²SCAN, and a calculation can end in one that is up to 0.1 eV per atom above the lowest, with another gap and another ranking of the magnetic orders.", "The ground state's moments on neptunium are the spins alone, without the orbital moments that spin–orbit coupling brings. The real moments on neptunium, and their order, may be quite different, or they may vanish.", "r²SCAN puts the filled 5f levels of neptunium too high and the empty ones too low, so the real gap may be much wider than r²SCAN's, as it was by 1.5 to 2 eV in our tests of three dioxides.", "With spin–orbit coupling a gap in r²SCAN is usually too narrow, so it needn't be nearer the real one than the gap without.", "r²SCAN can choose the wrong magnetic order, or give one to a crystal that really has none."], "caution": "Some of these results are doubtful; see the notes after them.", "values": {"refractive_index_at_long_wavelengths": 2.18, "electronic_permittivity": 4.75, "refractive_index_at_589_nm": 2.23, "refractive_index_at_589_nm_by_polarisation": {"along b": 2.15, "at 44° from c": 2.21, "at 32° from a": 2.32}, "birefringence_at_long_wavelengths": 0.164, "birefringence_at_589_nm": 0.165, "abbe_number": 33, "onset_of_direct_absorption_at_1_per_μm_eV": 4.53, "onset_above_band_gap_eV": 0.89, "onset_of_direct_absorption_at_10_per_μm_eV": 4.9, "direct_absorption_at_589_nm_per_μm": 0, "efficiency_of_an_ideal_solar_cell_0.5_μm_thick_by_direct_absorption_percent": 0.0}, "structure": {"cell": {"a": 8.878, "b": 6.058, "c": 5.126, "beta": 101.91}, "sites": [["Np", "2a", 0, 0, 0], ["Nb", "4i", 0.3282, 0, 0.5225], ["O", "4i", 0.1352, 0, 0.7842], ["O", "4i", 0.4414, 0, 0.2602], ["O", "8j", 0.1606, 0.2076, 0.2983]], "relaxed_in": "r²SCAN", "starting_structure": "a calculated one from the Alexandria database"}, "ground_state": {"method": "r²SCAN", "program": "dft", "energy_above_hull_meV_per_atom": 17, "magnetic_order": "antiferromagnetic"}, "notes_on_the_results": {"notes": ["Every transition is moved up by 2.25 eV, which makes the least direct gap 3.66 eV, as in HSE06. The band gap in HSE06 is 3.64 eV, and without phonons nothing is absorbed between the two.", "The transition across r²SCAN's least direct gap is forbidden or nearly so: its Kane energy 2|p|²/m is under 0.01 eV. No transition at that point up to 3.0 eV higher has a mean Kane energy of 1 eV.", "Direct absorption that is under 1 per μm, but can still matter in a thick piece, begins at the least direct gap of 3.66 eV.", "Some polarisation reaches 1 per μm at 3.98 eV, but from 4.07 to 4.51 eV none does, and only at 4.80 eV do they all. The first polarisation lies at 35° from c and the last at 38° from c, 72° apart. In between, the strongest absorption falls back to 0.00 per μm, at 4.32 eV.", "Up to 11 eV, the mean ε₂, smoothed by 0.1 eV, has peaks of 2.6 at 5.4 eV, 6.4 at 9.1 eV and 6.4 at 10.0 eV.", "The shift exceeds the gap that it corrects, so the strength of the absorption near the edge is uncertain. Where that absorption is strong, the index is uncertain too, even at long wavelengths. In a magnet one shift for all transitions is crude, and those within an ion's own shell, which colour many such crystals, are missing. With Np, spin–orbit coupling could lower the edge by anything from almost nothing to about 1.2 eV, and no value from this spectrum is corrected for that. If p, d or f levels of Np form a band edge, spin–orbit coupling mixes them, which can brighten a weak or forbidden transition, though not one that parity forbids, and can shrink the spread between polarisations. r²SCAN misplaces the f levels of Np, so the transitions from or to them are unreliable.", "A weaker band lies below the main absorption, and the onset at 1 per μm may be either's."]}, "run_times": {"this_property": ["HSE06 single point with band energies, 2 runs (22 atoms, 30 k-points, bands at 6 k-points, spin-polarised): 7.3 to 11 min each on 16 vCPUs (Intel Xeon).", "PBEsol+U single point, 2 runs (22 atoms, 15 k-points, spin-polarised): 19 to 29 s each on 4 vCPUs (Intel Xeon).", "PBEsol+U search for the lowest filling of the orbitals (22 atoms, 15 k-points, spin-polarised, light settings): 1.8 min on 4 vCPUs (Intel Xeon).", "r²SCAN single point with independent-particle optics, 2 runs (22 atoms, 144 k-points, spin-polarised): 55 s (1 k-point for the optics, 72 empty bands) and 14 min (105 empty bands, k·p interpolation between the k-points) on 16 vCPUs (Intel Xeon).", "Together these used 9.0 vCPU-hours."]}}